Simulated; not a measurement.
{"material": "amorphous Si₄₁Se₅₉", "nominal_atomic_percent": {"Se": 59.0, "Si": 41.0}, "how_its_cells_were_made": "A learned potential (a NEP) cooled 6 melts of about 100 atoms (starting temperature 1200 K) at 0.7 K/ps, under 0.3 GPa, and another, PET-MAD, annealed them. VASP, in r²SCAN+rVV10 without spin, then relaxed each glass's atoms and volume at 0 K. The melts were cooled under a load, which was chosen to bring six trial glasses near their measured densities. So fast a quench leaves more disorder than a real glass has, and the composition may really crystallise or unmix.", "cell": "Number 5 of 6. One cell's values scatter about the glass's.", "atoms_in_the_cell": {"Se": 59, "Si": 41}, "structure": {"method": "A learned potential's quench, last relaxed in r²SCAN+rVV10 by our DFT code.", "cubic_cell_side_angstrom": 14.125, "positions_angstrom": {"Se": [[13.8, 4.79, 0.88], [13.98, 11.49, 4.85], [12.33, 10.39, 1.43], [7.76, 2.93, 4.9], [8.25, 0.5, 13.91], [5.07, 2.32, 12.18], [0.8, 6.63, 11.89], [12.49, 8.35, 4.26], [3.18, 7.67, 4.25], [10.16, 5.33, 5.38], [4.15, 5.99, 10.87], [7.3, 5.3, 12.23], [8.16, 13.58, 5.82], [4.04, 10.76, 1.7], [2.43, 3.08, 3.05], [13.57, 1.14, 3.56], [1.3, 11.49, 0.62], [0.27, 11.15, 8.55], [11.04, 3.12, 2.78], [4.88, 1.14, 6.37], [9.09, 8.8, 2.77], [6.23, 3.54, 8.91], [1.76, 2.89, 11.19], [13.61, 4.8, 4.64], [10.47, 11.8, 4.31], [8.73, 2.05, 10.9], [4.99, 11.52, 4.78], [6.53, 7.11, 5.05], [5.86, 10.1, 10.56], [7.86, 4.4, 1.57], [9.35, 8.22, 10.85], [10.17, 8.32, 7.27], [5.37, 7.35, 1.15], [6.08, 0.35, 2.76], [9.48, 4.95, 9.12], [3.97, 9.09, 7.46], [2.37, 13.56, 3.92], [4.61, 12.72, 12.61], [11.28, 7.51, 14.05], [3.31, 4.81, 14.09], [3.2, 9.23, 12.56], [1.24, 12.69, 11.53], [7.66, 10.33, 7.27], [12.7, 9.74, 11.47], [13.67, 0.66, 9.18], [11.8, 2.07, 13.22], [1.4, 2.39, 6.67], [11.64, 1.95, 6.45], [1.43, 1.01, 0.24], [13.55, 4.36, 9.21], [6.67, 13.72, 9.62], [3.49, 12.63, 8.77], [7.45, 10.55, 13.89], [9.62, 12.02, 11.11], [13.9, 7.64, 7.67], [3.83, 5.38, 7.09], [6.89, 7.13, 8.65], [11.3, 12.48, 7.55], [1.57, 7.79, 1.33]], "Si": [[12.82, 12.64, 9.28], [11.07, 9.85, 3.23], [6.52, 12.04, 6.35], [6.84, 3.35, 11.14], [5.83, 10.27, 3.06], [8.92, 4.44, 13.61], [1.35, 6.01, 14.03], [5.21, 5.55, 8.91], [7.95, 10.68, 2.01], [0.11, 4.5, 11.37], [9.59, 10.95, 13.16], [12.89, 11.02, 6.85], [13.73, 0.98, 6.92], [12.26, 8.78, 6.51], [6.66, 0.91, 4.92], [12.64, 4.25, 13.08], [11.94, 11.94, 11.38], [3.59, 8.75, 0.66], [11.64, 3.68, 4.93], [5.28, 8.03, 3.37], [10.83, 5.66, 12.82], [5.36, 13.46, 7.75], [0.26, 13.16, 13.59], [1.56, 1.02, 2.47], [5.99, 9.25, 8.45], [9.44, 12.52, 2.37], [4.49, 7.31, 6.08], [8.3, 0.51, 2.09], [3.56, 4.03, 11.96], [8.79, 2.71, 2.85], [9.49, 2.25, 13.05], [12.12, 13.37, 13.19], [10.64, 6.36, 10.54], [2.66, 11.46, 12.9], [10.96, 12.06, 0.58], [0.38, 13.65, 5.11], [5.09, 12.26, 10.41], [10.74, 9.05, 12.45], [10.61, 6.06, 7.49], [12.44, 6.31, 8.85], [0.75, 2.94, 4.57]]}}, "density": {"method": "The volume that VASP's r²SCAN+rVV10 gave after the learned potential's quench.", "known_error": "It was about 4% under the measured density in 32 chalcogenide glasses and films.", "g_per_cm3": 3.42}, "thermal_conductivity": {"method": "Calculated by the harmonic theory of Allen and Feldman, in r²SCAN+rVV10 without spin, by our plane-wave PAW DFT code. That relaxed the cell's atoms again at its volume, to 0.003 eV/Å, and found its force constants by perturbation theory, at 300 eV and Γ. They were interpolated to 4×4×4 wavevectors, with the long-ranged forces of the Born charges. A mode's diffusivity sums its couplings to the others by the heat flux, and we gave that sum's delta function a Gaussian's standard deviation of 0.55 meV, which is four spacings of the lower half of the modes. The modes have Bose–Einstein statistics, and the structure is frozen at every temperature. Anharmonicity, the long free paths of sound waves, any electrons' heat and a film's interfaces are left out.", "known_error": "It usually reads low, and it failed its check on changes. For about 35 chalcogenide glasses and films at room temperature, it gave a median of about 0.75 of the measured value, and 0.6 to 1.15 for eight in ten. Most bulk selenides read about 0.7, as did Ge₂Sb₂Te₅, the best-measured film, while one laboratory's films and two Te-rich glasses mostly read high. It followed the changes among bulk Ge–Ga–Se glasses, but among like tellurides it did worse than assuming none. Other temperatures are unchecked, and many such glasses soften or crystallise below 600 K.", "at_300_k_w_per_m_k": 0.196, "along_x_y_and_z_at_300_k_w_per_m_k": [0.165, 0.171, 0.252], "by_temperature_w_per_m_k": {"100 K": 0.151, "150 K": 0.171, "200 K": 0.184, "250 K": 0.191, "300 K": 0.196, "400 K": 0.202, "500 K": 0.204, "600 K": 0.206}}, "dielectric_response": {"method": "Perturbation theory in r²SCAN+rVV10 by our DFT code, on one shifted k-point, with the ions' part from the harmonic modes at Γ. One soft mode can dominate that part in a cell.", "known_error": "These weren't checked against measurements, and defect levels in a quenched cell's gap can inflate them. In 99 chalcogenide cells the electronic constant was a median 6% above that of a method in VASP, and the static one 9%.", "electronic_dielectric_constant": 5.9, "static_dielectric_constant": 7.61, "mean_born_charges_e": {"Se": -1.22, "Si": 1.76}}, "run_times": ["r²SCAN+rVV10 relaxation, perturbation theory with a field and Allen–Feldman sums in our DFT code (100 atoms): 685 s on 16 vCPUs (AMD EPYC)."]}